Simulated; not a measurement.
{"formula": "Sn4Bi3", "space_group": "R-3m", "property": "electric field gradients and quadrupole couplings", "method": {"name": "r²SCAN+rVV10", "program": "dft", "known_error": "In our tests on 74 crystals, 83 quadrupole couplings of various elements lay typically 10% from the measured ones, and within 25% four times in five, though small ones can be far off."}, "notes": ["The gradients are for atoms at rest. Vzz is the tensor's principal value of largest size. A coupling is the size of eQVzz/h, for the isotope's tabulated quadrupole moment Q (Stone, IAEA, INDC(NDS)-0833, 2021, and for Bi arXiv:2503.19488). A site's number counts its element's sites in the structure's order. The gradients are calculated with harder PAW data than usual, which can change the gradients at elements other than Bi by about a tenth.", "Spin–orbit coupling is left out, which can move the gradients at and beside Sn and Bi. In our tests it moved some heavy elements' by next to nothing, and Bi's in Bi₂Se₃ by over half."], "caution": "Some of these results are doubtful; see the notes after them.", "values": {"sites": {"Sn1": {"Vzz_1e21_V_per_m2": -1.28, "asymmetry": 0.0}, "Sn2": {"Vzz_1e21_V_per_m2": 0.2, "asymmetry": 0.0}, "Bi1": {"Vzz_1e21_V_per_m2": 3.57, "asymmetry": 0.0, "Vzz_axis": "along c", "isotope": "209Bi", "quadrupole_coupling_size_MHz": 36.5, "highest_NQR_line_MHz": 6.08}, "Bi2": {"Vzz_1e21_V_per_m2": 0.48, "asymmetry": 0.0, "Vzz_axis": "along c", "isotope": "209Bi", "quadrupole_coupling_size_MHz": 4.85, "highest_NQR_line_MHz": 0.809}}}, "structure": {"cell": {"a": 4.432, "c": 37.944}, "sites": [["Sn", "6c", 0, 0, 0.143], ["Sn", "6c", 0, 0, 0.2861], ["Bi", "3a", 0, 0, 0], ["Bi", "6c", 0, 0, 0.4311]], "relaxed_in": "r²SCAN+rVV10", "starting_structure": "a calculated one from the Alexandria database"}, "ground_state": {"method": "r²SCAN+rVV10", "program": "dft", "energy_above_hull_meV_per_atom": 79, "magnetic_order": "none"}, "notes_on_the_results": {"notes": ["At Bi1, a coarser mesh of k-points changes the gradient by 21%.", "At Bi2, a coarser mesh of k-points changes the gradient by 9%.", "By Löwdin's projections, Bi1's p orbital along the axis of Vzz holds 1.07 electrons, and the two across it 1.08 each on average; Bi2's p orbital along the axis of Vzz holds 1.07 electrons, and the two across it 1.06 each on average. These counts move charge from anions to cations, so they compare only between sites with like neighbours, and to about 0.03 electron. In our tests an imbalance of under 0.2 electron followed the gradient poorly.", "At Sn1 and Sn2, a coarser mesh of k-points may change the gradient by up to a quarter, or by 0.04 × 10²¹ V/m² where it is small.", "The remaining notes are on the crystal's structure and ground state.", "The crystal's relaxation began in space group C2/m with 7 atoms in the primitive cell, and ended within 0.03 Å of the higher symmetry of space group R-3m."]}, "run_times": {"this_property": ["r²SCAN+rVV10 single point with electric field gradients, 2 runs (7 atoms, 800 eV cutoff): 39 s (1,024 k-points) and 50 s (2,000 k-points) on 16 vCPUs (Intel Xeon).", "r²SCAN+rVV10 single point (7 atoms, 432 k-points): 32 s on 4 vCPUs (Intel Xeon).", "Together these used 26 vCPU-minutes."]}}